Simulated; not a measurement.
{"formula": "La8AuGe5", "space_group": "I-4", "property": "Bader charges", "method": {"name": "r²SCAN, with Bader's analysis of the density", "program": "our DFT code", "known_error": "In our tests on over 100 crystals, our DFT code's and VASP's mean charges of an element differed by 0.01 e in the median, and by about 0.3 e at most, in perchlorates, where our DFT code's match a calculation with all the electrons."}, "notes": ["A Bader charge is not an oxidation state: in a salt it's usually smaller, and in an alloy it also counts how the atoms share the space.", "Our own script averages the atoms' charges, and gives any maximum of the density on a bond between two like atoms of a non-metal or metalloid to those atoms.", "Electrons between the atoms, as in an electride, count as an atom's unless the density has a maximum there.", "The values leave out spin–orbit coupling."], "values": {"mean_charges_e": {"La": 1.38, "Au": -1.68, "Ge": -1.87}, "mean_basin_volumes_Å3": {"La": 25.0, "Au": 36.2, "Ge": 35.3}}, "structure": {"cell": {"a": 9.317, "c": 9.496}, "sites": [["La", "8g", 0.0682, 0.3182, 0.9412], ["La", "8g", 0.0707, 0.1857, 0.3143], ["Au", "2a", 0, 0, 0], ["Ge", "2c", 0, 0.5, 0.25], ["Ge", "8g", 0.1244, 0.2507, 0.6262]], "relaxed_in": "r²SCAN", "starting_structure": "a calculated one from the Alexandria database"}, "ground_state": {"method": "r²SCAN", "program": "our DFT code", "energy_above_hull_meV_per_atom": 26, "magnetic_order": "none"}, "run_times": {"this_property": ["Our DFT code, r²SCAN single point with Bader charges (14 atoms, 6×6×6 k-mesh): 33 s on 16 vCPUs (AMD EPYC)."]}}